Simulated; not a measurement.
{"formula": "YNbO4", "space_group": "C2/c", "property": "Seebeck coefficient against doping and temperature", "of": {"carriers": "holes"}, "method": {"name": "Boltzmann equation at a constant relaxation time, on r²SCAN's bands with spin–orbit coupling", "program": "The DFT code and BoltzTraP2 26.3.1", "known_error": "In our only tests with gaps over 1 eV in r²SCAN, on three oxides and TiCoSb, whose gaps reach 2.2 eV, it fell short of all 14 measured coefficients, typically by a third."}, "notes": ["BoltzTraP2 interpolated the bands from 339 k-points that symmetry leaves distinct, and misses further points near the edges by about 2 meV.", "Each mass is that of one parabolic band with as many holes and the same conductivity or Seebeck coefficient.", "The values without an axis are for grains of all orientations side by side. In so low a symmetry the axes are the conductivity's principal ones, which are found anew at each doping and temperature.", "While one sign of carrier conducts, the coefficient depends on how the relaxation time changes with energy, and not on its length. The second set of values has scattering in proportion to the density of states, which in doped crystals missed measurements by more, nearly always falling short, and sometimes had the wrong sign.", "Doping only moves the Fermi level in the static crystal's bands, which is crude at 10²¹ per cm³. Phonon drag and polarons are left out, and whether the crystal can be so doped or so heated isn't calculated.", "The remaining notes are on the crystal's structure and ground state.", "In a wide-gap oxide of Ti, V, Nb, Ta, Mo or W, the gap in r²SCAN is typically 0 to 15% below the measured edge of absorption, by our tests."], "values": {"net_doping_per_cm3": [1e+18, 1e+19, 1e+20, 1e+21], "seebeck_coefficient_microvolt_per_K": {"300 K": [622, 424, 235, 99], "600 K": [740, 542, 346, 172], "900 K": [807, 608, 411, 224]}, "seebeck_coefficient_with_scattering_by_density_of_states_microvolt_per_K": {"300 K": [554, 357, 169, 25], "600 K": [652, 454, 259, 83], "900 K": [718, 520, 323, 136]}, "seebeck_coefficient_by_axis_microvolt_per_K": {"best conducting": {"300 K": [612, 414, 225, 91], "600 K": [725, 527, 332, 158], "900 K": [792, 594, 397, 211]}, "second": {"300 K": [631, 433, 243, 96], "600 K": [740, 542, 346, 169], "900 K": [804, 606, 408, 219]}, "third": {"300 K": [648, 450, 262, 136], "600 K": [790, 592, 397, 218], "900 K": [850, 652, 454, 261]}}, "conductivity_over_relaxation_time_1e18_per_ohm_m_s": {"300 K": [0.012, 0.12, 1.2, 10], "600 K": [0.0095, 0.095, 0.93, 8.1], "900 K": [0.007, 0.07, 0.69, 6.3]}, "conductivity_over_relaxation_time_by_axis_1e18_per_ohm_m_s": {"best conducting": {"300 K": [0.021, 0.21, 2.0, 16], "600 K": [0.015, 0.15, 1.4, 12], "900 K": [0.01, 0.1, 0.98, 8.7]}, "second": {"300 K": [0.012, 0.12, 1.2, 10], "600 K": [0.0097, 0.097, 0.95, 8.2], "900 K": [0.0071, 0.071, 0.7, 6.3]}, "third": {"300 K": [0.0039, 0.039, 0.4, 4.3], "600 K": [0.0041, 0.041, 0.42, 4.2], "900 K": [0.0038, 0.038, 0.38, 3.8]}}, "fermi_level_below_the_valence_band_top_eV": {"300 K": [-0.12, -0.06, 0.0, 0.11], "600 K": [-0.31, -0.19, -0.07, 0.07], "900 K": [-0.54, -0.36, -0.18, 0.01]}, "conductivity_mass_in_electron_masses": {"300 K": [2.3, 2.3, 2.3, 2.8], "600 K": [3.0, 3.0, 3.0, 3.5], "900 K": [4.0, 4.0, 4.1, 4.5]}, "seebeck_mass_in_electron_masses": {"300 K": [2.7, 2.7, 2.8, 3.6], "600 K": [3.4, 3.4, 3.4, 3.7], "900 K": [3.8, 3.8, 3.8, 3.9]}, "highest_power_factor_over_relaxation_time_1e10_W_per_m_K2_s": {"300 K": 9.9, "600 K": 24, "900 K": 31}, "doping_at_that_power_factor_per_cm3": {"300 K": 1e+21, "600 K": 1e+21, "900 K": 1e+21}, "seebeck_coefficient_at_that_power_factor_microvolt_per_K": {"300 K": 99, "600 K": 172, "900 K": 224}, "with_a_coefficient_of_at_least_100_microvolt_per_K": {"highest_power_factor_over_relaxation_time_1e10_W_per_m_K2_s": {"300 K": 9.8}, "doping_at_that_power_factor_per_cm3": {"300 K": 1e+21}, "seebeck_coefficient_at_that_power_factor_microvolt_per_K": {"300 K": 100}}, "gap_of_these_bands_eV": 4.14}, "structure": {"cell": {"a": 7.084, "b": 10.985, "c": 5.093, "beta": 131.81}, "sites": [["Y", "4e", 0, 0.1285, 0.25], ["Nb", "4e", 0, 0.6081, 0.25], ["O", "8f", 0.1604, 0.2896, 0.6617], ["O", "8f", 0.2469, 0.4675, 0.2017]], "relaxed_in": "r²SCAN", "starting_structure": "a measured one from the Crystallography Open Database"}, "ground_state": {"method": "r²SCAN", "program": "dft", "energy_above_hull_meV_per_atom": 0, "magnetic_order": "none"}, "notes_on_the_results": {"notes": ["The bands have a gap of 4.14 eV, against a gap of 4.14 eV without spin–orbit coupling.", "Within 0.3 eV of their top, the valence bands have maxima at Γ (one valley), at a point near k = (0.31, 1, −0.35) (2 valleys, 0.13 eV lower) and at the zone-boundary point k = (0, 1, 0) (one valley, 0.17 eV lower). Here k is in the reciprocal axes of the conventional cell. Valleys with a barrier of under 15 meV between them count as one.", "The highest power factor is sought among the dopings of 10¹⁷ to 10²¹ per cm³ that give the coefficient the carriers' own sign, and leave the Fermi level within 0.5 eV of the gap. At 300, 600 and 900 K it is still rising at one of those limits. At 300 K its coefficient is under 100 μV/K in size, so the carriers' own conduction of heat would leave a poor thermoelectric."]}, "run_times": {"this_property": ["r²SCAN+SOC single point with band energies, 3 runs (12 atoms, 75 k-points): from 25 s (bands at 88 k-points) to 57 s (bands at 251 k-points) on 16 vCPUs (AMD EPYC), summing to 1.8 min.", "BoltzTraP2, band interpolation and Boltzmann transport (12 atoms, 11 bands, 339 irreducible k-points): 8 s on 4 vCPUs (Intel Xeon).", "BoltzTraP2, band interpolation and search for valleys (12 atoms, 11 bands, 339 irreducible k-points): 4 s on 4 vCPUs (Intel Xeon).", "Together these used 30 vCPU-minutes."]}}